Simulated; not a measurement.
{"material": "amorphous Sn₇₅W₁₅In₁₀ oxide", "nominal_atomic_percent": {"In": 3.23, "O": 67.74, "Sn": 24.19, "W": 4.84}, "how_its_cells_were_made": "The learned potential PET-MAD-S 1.6 cooled 6 melts of about 101 atoms (starting temperature 3100 to 3800 K) at 69 to 84 K/ps, with its pressure corrected to DFT's, to 45% of their starting temperature, and then to 300 K in a few ps. VASP, in r²SCAN+rVV10 without spin, then relaxed each glass's atoms and volume at 0 K. Springs kept the hot anions from pairing. So fast a quench leaves more disorder than a real glass has, and the composition may really crystallise or unmix.", "cell": "Number 4 of 6. One cell's values scatter about the glass's.", "atoms_in_the_cell": {"In": 4, "O": 68, "Sn": 25, "W": 4}, "structure": {"method": "A learned potential's quench, last relaxed in r²SCAN+rVV10 by our DFT code.", "cubic_cell_side_angstrom": 10.979, "positions_angstrom": {"In": [[1.88, 2.53, 6.39], [8.83, 7.4, 0.88], [6.51, 2.63, 0.35], [5.66, 6.15, 0.2]], "O": [[6.87, 8.08, 10.72], [4.02, 4.86, 10.48], [4.63, 9.17, 8.06], [8.41, 3.04, 1.23], [5.05, 6.8, 9.28], [9.25, 0.78, 7.64], [9.9, 8.65, 10.34], [3.38, 6.7, 7.01], [2.85, 9.26, 5.63], [6.89, 5.5, 4.36], [10.82, 6.72, 8.17], [2.35, 1.71, 0.95], [3.83, 1.45, 6.23], [8.24, 4.06, 6.96], [0.91, 9.37, 8.06], [4.97, 0.78, 3.51], [2.57, 10.97, 3.05], [10.67, 3.37, 2.4], [0.82, 7.51, 5.28], [3.72, 10.07, 0.33], [7.95, 2.92, 4.62], [7.27, 6.35, 1.72], [1.51, 0.44, 5.62], [8.69, 6.59, 6.02], [10.07, 5.9, 0.27], [0.9, 10.62, 10.77], [8.43, 0.18, 10.63], [8.11, 9.05, 8.06], [10.8, 1.97, 10.62], [0.32, 9.69, 4.13], [2.32, 8.11, 2.56], [4.58, 7.21, 4.39], [1.09, 4.47, 0.08], [10.41, 0.71, 2.15], [1.69, 2.48, 4.18], [2.52, 0.18, 8.93], [2.47, 2.77, 9.67], [6.72, 1.42, 7.02], [4.68, 6.48, 1.96], [7.89, 10.61, 5.32], [9.94, 9.04, 6.38], [7.76, 6.27, 8.69], [9.65, 7.54, 3.12], [5.84, 4.29, 8.05], [7.38, 8.45, 4.14], [4.96, 1.54, 9.16], [5.74, 0.63, 0.64], [5.25, 9.88, 5.24], [0.7, 1.81, 8.02], [0.59, 4.23, 6.02], [7.6, 0.72, 2.63], [4.71, 2.87, 1.34], [6.34, 7.69, 6.71], [9.74, 4.87, 4.24], [6.9, 4.63, 10.51], [3.49, 3.74, 7.22], [9.46, 4.2, 9.45], [2.0, 7.46, 10.55], [2.59, 4.5, 2.4], [8.58, 9.38, 1.56], [7.44, 2.53, 9.43], [2.44, 5.36, 4.8], [0.82, 6.18, 2.99], [5.88, 9.22, 2.25], [1.89, 5.32, 8.5], [6.34, 10.25, 9.5], [10.06, 1.49, 4.62], [0.24, 8.91, 1.65]], "Sn": [[3.95, 5.3, 8.48], [10.06, 10.41, 0.61], [4.45, 8.2, 6.18], [8.99, 2.13, 2.93], [7.67, 0.68, 8.8], [1.46, 5.97, 6.57], [6.2, 7.18, 3.16], [0.7, 6.11, 9.94], [10.18, 3.77, 0.43], [6.91, 9.98, 0.62], [8.49, 1.46, 5.94], [0.89, 4.28, 3.81], [6.41, 8.14, 8.72], [6.59, 10.42, 3.77], [2.03, 9.05, 0.68], [4.33, 10.66, 9.37], [3.6, 0.03, 4.88], [10.11, 8.59, 8.39], [3.12, 6.32, 3.17], [0.75, 0.73, 3.67], [8.06, 8.61, 5.98], [2.91, 3.64, 0.61], [0.92, 9.51, 6.11], [5.06, 2.5, 7.44], [4.02, 0.91, 1.73]], "W": [[8.33, 4.99, 5.28], [0.34, 7.93, 3.33], [7.79, 4.5, 8.84], [1.33, 1.43, 9.63]]}}, "density": {"method": "The volume that VASP's r²SCAN+rVV10 gave after the learned potential's quench.", "known_error": "It was 4% from the measured density (root mean square) in 45 oxide glasses and dense films.", "g_per_cm3": 6.59}, "thermal_conductivity": {"method": "Calculated by the harmonic theory of Allen and Feldman, in r²SCAN+rVV10 without spin, by our plane-wave PAW DFT code. That relaxed the cell's atoms again at its volume, to 0.003 eV/Å, and found its force constants by perturbation theory, at 500 eV and Γ. They were interpolated to 4×4×4 wavevectors, with the long-ranged forces of the Born charges. A mode's diffusivity sums its couplings to the others by the heat flux, and we gave that sum's delta function a Gaussian's standard deviation of 1.1 meV, which is four spacings of the lower half of the modes. The modes have Bose–Einstein statistics, and the structure is frozen at every temperature. Anharmonicity, the long free paths of sound waves, any electrons' heat and a film's interfaces are left out.", "known_error": "It usually reads low, and it failed its check on films. For about 55 bulk oxide glasses at room temperature, it gave a median 0.8 of the measured value, and 0.65 to 1.1 for eight in ten. About a quarter of those were measured as diffusivities, which we multiplied by our own heat capacities. For 19 oxide and nitride films the median was 0.8 too, but that range was 0.5 to 1.6, and it predicted the changes between one laboratory's films no better than assuming none. In–Zn and In–Ga–Zn oxides read 0.45 to 0.75, and no oxide of Hf or Zr could be checked. Other temperatures are nearly unchecked, and the cold values can be much lower still, as Si₃N₄'s was at 100 K.", "at_300_k_w_per_m_k": 0.761, "along_x_y_and_z_at_300_k_w_per_m_k": [0.742, 0.742, 0.798], "by_temperature_w_per_m_k": {"100 K": 0.405, "150 K": 0.543, "200 K": 0.641, "250 K": 0.711, "300 K": 0.761, "400 K": 0.823, "500 K": 0.858, "600 K": 0.879}}, "dielectric_response": {"method": "Perturbation theory in r²SCAN+rVV10 by our DFT code, on a shifted 2×2×2 mesh, with the ions' part from the harmonic modes at Γ. One soft mode can dominate that part in a cell.", "known_error": "These weren't themselves checked against measurements. In 356 oxide cells both constants were a median 2% above those of a method in VASP, whose static constant erred by about 25% against measured oxides. That one was 1.6 to 1.8 times too high for five of nine films with much La or Zr, and only 0.4 to 0.6 of the four highest measured constants, those of Nb₂O₅, SrTa₂O₆, LaLuO₃ and a bismuth borate.", "electronic_dielectric_constant": 4.19, "static_dielectric_constant": 13.4, "mean_born_charges_e": {"In": 3.45, "O": -2.08, "Sn": 4.17, "W": 5.77}}, "run_times": ["r²SCAN+rVV10 relaxation, perturbation theory with a field and Allen–Feldman sums in our DFT code (101 atoms): 691 s on 16 vCPUs (AMD EPYC)."]}